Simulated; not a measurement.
{"formula": "Ca2PtIn", "space_group": "P4/mmm", "property": "optical response and colour of a metal", "method": {"name": "r²SCAN", "program": "dft", "known_error": "In our tests on 21 metals, its reflectance near 633 nm missed the measured one by 4 percentage points in the median, but by 19 to 28 in copper, TiN and AuAl₂, and in an earlier test by 38 in VN."}, "notes": ["The spectrum is that of independent particles, without local fields or spin–orbit coupling. The free electrons' damping isn't calculated, but taken as 0.1 eV. The transitions between bands are smeared by 0.1 eV, and their lifetimes, which would smooth peaks and dips, are left out.", "A reflectance is a flat surface's at normal incidence, and the colour is that of its mirror reflection in daylight. They and ε are means over polarisations. The film is free-standing and has that mean ε, and the sunlight is AM1.5G. The sphere is far smaller than the wavelength, and a value for a range is a mean over photon energy. The dip is the lowest clear local minimum from 390 to 750 nm, and its place is only rough.", "The lowest plasmon is taken as the first energy at which ε₁ rises through zero with an ε₂ under 2, or under 5 if that zero is sharp. The strongest peak of energy loss can lie far higher. Over 8 eV ε₁ often grazes zero, so the plasmon can be many eV wide, and another zero could have counted. Its energy hasn't been tested against measurement."], "structure": {"cell": {"a": 3.527, "c": 7.864}, "sites": [["Ca", "2g", 0, 0, 0.2133], ["Pt", "1c", 0.5, 0.5, 0], ["In", "1d", 0.5, 0.5, 0.5]], "relaxed_in": "r²SCAN", "starting_structure": "a calculated one from the Alexandria database"}, "values": {"unscreened_plasma_energy_of_free_electrons_eV": 5.9, "least_unscreened_plasma_energy_over_polarisations_eV": 5.71, "polarisation_of_plasmon_and_onset": "none, as they are those of the mean ε", "lowest_plasmon_eV": 11.21, "interband_onset_eV": null, "reflectance_percent": {"450 nm": 45, "550 nm": 66, "633 nm": 75, "650 nm": 76}, "permittivity_at_633_nm": {"ε1": -12, "ε2": 6.9}, "dip_in_reflectance": {"wavelength_nm": 390, "reflectance_percent": 31}, "interband_ε2": {"0.5 eV": 26, "0.75 eV": 26, "1 eV": 29, "1.25 eV": 31, "1.5 eV": 14, "2 eV": 6.1, "3 eV": 4.7, "5 eV": 3.7}, "plasmonic_quality_−ε1/ε2_at_633_nm": 1.7, "colour_CIELAB": {"L*": 85, "a*": -1, "b*": 19, "C*": 19}, "sunlight_absorbed_by_an_opaque_piece_percent": 28, "daylight_through_a_10_nm_film_percent": 51, "width_of_hyperbolic_range_eV": 0.0, "absorption_of_a_small_sphere_in_water_um2_per_um3": {"400 to 700 nm": 39, "700 to 1350 nm": 3.4}, "mean_interband_ε2_from_800_to_2500_nm": 25}, "ground_state": {"method": "r²SCAN", "program": "dft", "energy_above_hull_meV_per_atom": 81, "magnetic_order": "none"}, "notes_on_the_results": {"notes": ["The free electrons' plasma energy is 5.90 eV (5.7 across c and 6.3 along c). The mean ε₁ first rises through zero at 3.09 eV, but with an ε₂ of 5.0 that is too damped to count as a plasmon. The lowest zero that is sharp, or has little loss, is the plasmon at 11.21 eV.", "Up to 8 eV, the mean ε₂ of the transitions between bands has local peaks of 33 at 1.1 eV, 7.4 at 3.5 eV and 6.2 at 6.0 eV. It is already over 1 at 0.3 eV, the lowest energy that is looked at, so no onset is given. A clear window, in which it stays under 1 just above the plasmon, is looked for only where the plasmon lies under 5 eV.", "At 633 nm, by axis, ε is −14 + 7.9i across c and −6.7 + 5.1i along c. Depending on the polarisation, it reflects 79% across c and 67% along c, a contrast of 12 points.", "Between 0.5 and 5 eV, a small sphere of it in water absorbs with its most prominent peak at 2.70 eV, where its cross-section for each volume is 66 μm² per μm³ and ε is −3.1 + 4.1i for the polarisation that absorbs most. The sphere's plasmon needs ε₁ near −3.5 and a small ε₂.", "From 4.24 eV to 4.68 eV, ε₁ is negative for one polarisation and positive for another, and that is the widest of several such stretches. But to count as hyperbolic it has to be larger in size than ε₂ in both, and no such range is 0.05 eV wide. Within that stretch it comes nearest at 4.48 eV, where ε is −1.3 + 4.0i across c and 0.70 + 5.2i along c."]}, "run_times": {"this_property": ["r²SCAN single point with independent-particle optics (4 atoms, 576 k-points, 70 bands, k·p interpolation between the k-points): 41 s on 4 vCPUs (AMD EPYC)."]}}